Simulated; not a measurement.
{"formula": "Y4N2Te3", "space_group": "P2_1/c", "property": "spin–orbit splittings at the band edges", "method": {"name": "r²SCAN with spin–orbit coupling", "program": "dft", "known_error": "In our tests on 11 semiconductors with no atom heavier than tellurium, r²SCAN's split-off energies were typically 5% under the measured ones (in Carrier and Wei, arXiv:cond-mat/0403409), while its gaps are usually too narrow, and its spin splittings have had only one test against measurement (Sakano et al., arXiv:1205.3005)."}, "notes": ["The bands, and so the gap, were made self-consistent with spin–orbit coupling, with no atom moved.", "The crystal has an inversion, which with time reversal keeps every level twofold, so no band's spins are split.", "Coordinates of k are in the reciprocal axes of the conventional cell.", "The remaining notes are on the crystal's structure and ground state.", "The gap in r²SCAN+rVV10 is typically 20 to 30% too narrow, by our tests."], "structure": {"cell": {"a": 7.21, "b": 11.697, "c": 13.016, "beta": 122.13}, "sites": [["Y", "4e", 0.0608, 0.1586, 0.3876], ["Y", "4e", 0.1348, 0.105, 0.1653], ["Y", "4e", 0.2263, 0.6389, 0.8595], ["Y", "4e", 0.2952, 0.0834, 0.814], ["N", "4e", 0.0195, 0.0122, 0.2698], ["N", "4e", 0.0853, 0.2392, 0.7457], ["Te", "4e", 0.2218, 0.6519, 0.6018], ["Te", "4e", 0.3539, 0.5182, 0.103], ["Te", "4e", 0.4445, 0.1632, 0.0716]], "relaxed_in": "r²SCAN+rVV10", "starting_structure": "a guess, made by putting other elements into another crystal's structure, and relaxing or resizing it with learned potentials"}, "values": {"r²SCAN_gap_without_the_coupling_eV": 1.91, "r²SCAN_gap_with_the_coupling_eV": 1.81, "valence_top_at": "Γ", "conduction_bottom_at": "near k = (0.42, 0, −0.17)", "valence_spin_splitting_meV": 0, "valence_spin_splitting_coefficient_α_eV_Å": 0, "conduction_spin_splitting_meV": 0, "conduction_spin_splitting_coefficient_α_eV_Å": 0}, "ground_state": {"method": "r²SCAN+rVV10", "program": "dft", "energy_above_hull_meV_per_atom": 1, "magnetic_order": "none"}, "notes_on_the_results": {"notes": ["Without the coupling, neither edge is a threefold level that lies clear of the other bands, so no split-off energy is given."]}, "run_times": {"this_property": ["r²SCAN single point (36 atoms, 12 k-points): 24 s on 4 vCPUs (AMD EPYC).", "r²SCAN single point (36 atoms, 54 k-points): 80 s on 16 vCPUs (Intel Xeon).", "r²SCAN single point with band energies, 3 runs (36 atoms, 12 k-points): from 32 s (bands at 44 k-points) to 39 s (bands at 37 k-points) on 16 vCPUs (AMD EPYC), summing to 1.7 min.", "r²SCAN+SOC single point with band energies (36 atoms, 12 k-points, with a search for the band edges over many further k-points): 55 s on 16 vCPUs (AMD EPYC).", "Together these used 65 vCPU-minutes."]}}